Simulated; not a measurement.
{"formula": "Ba3Ce2UAs6", "space_group": "C2/m", "property": "relaxed structure and formation energy", "method": {"name": "r²SCAN+rVV10", "program": "dft", "known_error": "On compounds of Pa to Cm in our tests, with or without rVV10, it missed over 50 measured formation enthalpies by 0.07 to 0.08 eV per atom and 147 volumes by 2.2% on average. Its competing phases and elements may have used any of our builds. Put on one zero, their energies agreed within 0.13 meV per atom in nine of ten, but about one magnetic run in fifty ended in another state."}, "notes": ["A learned potential took the relaxation's first steps, and DFT finished it. No distortion of lower symmetry was looked for, except any that an order of spins or orbitals brings, so the crystal may be unstable against one.", "The values with spin–orbit coupling rest on a further run, with no atom moved and the spins started along c. All the others leave it out. With Pa to Cm we haven't tested the coupling's effect on the formation energy against measurement, and it can differ much between functionals and between programs.", "The hull is built from a list of measured and predicted phases of these elements, in the same method. Most of those were relaxed by a learned potential and then loosely by DFT, which in a few left the potential's cell as it was.", "In our tests the cohesive energies of Th to Cm missed by up to 1 eV per atom.", "The states at the Fermi level are averaged over about 0.1 eV.", "A label such as Ba1 counts that element's sites, in the structure's order.", "The formation energy is relative to bcc Ba, fcc Ce, α-U and grey As.", "Our list of phases has no other structure of this formula, so none was compared.", "r²SCAN leaves the 4f electron of trivalent Ce at the Fermi level, which can make an insulator a metal. A partly filled 4f shell has several states in r²SCAN, and a calculation can end in one that is up to 0.1 eV per atom above the lowest.", "A partly filled 5f shell has several states in r²SCAN, and a calculation can end in one that is up to 0.1 eV per atom above the lowest, with another gap and another ranking of the magnetic orders. In our tests, r²SCAN's volumes for metals with moments on uranium ran from 4% too small to 7% too large.", "The moments on uranium are the spins alone, without the orbital moment, which opposes the spin and is usually as large or larger. The real moments on uranium, and their order, may be quite different, and in many such metals they vanish.", "Uranium has no stable isotope, so this crystal is radioactive.", "r²SCAN+rVV10 can give a metal moments that are too large, or that the real one lacks, and can choose the wrong order.", "The moment on Ce is the spin alone, without the orbital moment, which opposes the spin and is usually larger."], "values": {"formation_energy_eV_per_atom": -1.422, "energy_above_hull_meV_per_atom": 1, "cohesive_energy_eV_per_atom": 4.73, "band_gap_eV": 0.0, "states_at_fermi_level_per_eV_per_atom": 0.91, "unenhanced_sommerfeld_coefficient_mJ_per_K2_per_mol_of_atoms": 2.14, "density_g_per_cm3": 6.23, "volume_Å3_per_atom": 30.66, "magnetic_order": "antiferromagnetic", "kind_of_order_is_decided_in_this_method": true, "net_moment_μB_per_formula_unit": 0.0, "formation_energy_with_spin_orbit_eV_per_atom": -1.445, "band_gap_with_spin_orbit_eV": 0.0, "states_at_fermi_level_with_spin_orbit_per_eV_per_atom": 0.91, "dimensions_of_bonding": 3, "is_polar": false, "nearest_neighbours_Å": {"U–As": 2.87, "Ce–As": 2.99, "Ba–As": 3.3}, "neighbours": {"Ba1": "6 As (4 at 3.30 and 2 at 3.41 Å) [BaAs₆ octahedron, angles 79 to 101°]", "Ba2": "6 As (2 at 3.30, 2 at 3.31 and 2 at 3.39 Å) [BaAs₆ octahedron, angles 79 to 99°]", "Ce": "6 As (4 at 2.99 and 2 at 3.00 Å) [CeAs₆ octahedron, angles 81 to 96°]", "U": "6 As at 2.87 Å [UAs₆ octahedron, angles 86 to 94°]", "As1": "1 U at 2.87 Å, 2 Ce at 2.99 Å and 3 Ba (2 at 3.31 and 1 at 3.41 Å)", "As2": "1 U at 2.87 Å, 2 Ce at 2.99 and 3.00 Å and 3 Ba (2 at 3.30 and 1 at 3.39 Å)"}, "lowest_mixture_of_other_formulas": [{"formula": "CeAs", "space_group": "Fm-3m", "share_of_atoms": 0.333, "formation_energy_eV_per_atom": -1.717, "structure_is_from": "the Materials Project"}, {"formula": "BaUAs2", "space_group": "R-3m", "share_of_atoms": 0.333, "formation_energy_eV_per_atom": -1.247, "structure_is_from": "Alexandria"}, {"formula": "Ba5As4", "space_group": "Cmce", "share_of_atoms": 0.188, "formation_energy_eV_per_atom": -1.375, "structure_is_by_analogy": true}, {"formula": "Ba3As4", "space_group": "Fdd2", "share_of_atoms": 0.146, "formation_energy_eV_per_atom": -1.213, "structure_is_by_analogy": true}], "energy_above_that_mixture_meV_per_atom": 1}, "structure": {"cell": {"a": 7.567, "b": 13.104, "c": 7.837, "beta": 108.77}, "sites": [["Ba", "2a", 0, 0, 0], ["Ba", "4g", 0, 0.3307, 0], ["Ce", "4h", 0, 0.1662, 0.5], ["U", "2d", 0, 0.5, 0.5], ["As", "4i", 0.2492, 0, 0.7074], ["As", "8j", 0.2288, 0.3397, 0.706]], "relaxed_in": "r²SCAN+rVV10", "before_relaxation": {"source": "a calculated one from the Alexandria database", "space_group": "C2/m", "cell": {"a": 7.61, "b": 13.18, "c": 7.871, "beta": 108.81}, "sites": [["Ba", "2a", 0, 0, 0], ["Ba", "4g", 0, 0.3312, 0], ["Ce", "4h", 0, 0.1663, 0.5], ["U", "2d", 0, 0.5, 0.5], ["As", "4i", 0.2474, 0, 0.7043], ["As", "8j", 0.2283, 0.3394, 0.7034]]}}, "notes_on_the_results": {"notes": ["Through its 6 As, each Ba shares edges with 6 Ba, 4 Ce and 2 U, and corners with 4 Ce and 2 U. Through its 6 As, Ce shares edges with 6 Ba, 3 Ce and 3 U, and corners with 6 Ba. Through its 6 As, U shares edges with 6 Ba and 6 Ce, and corners with 6 Ba.", "Any gap is under 0.05 eV. Its Fermi level lies less than 0.1 eV above a gap of about 0.4 eV, with 2 electrons between them for every 24 atoms, and less than 0.1 eV below a gap of about 0.4 eV, with 2 holes between them for every 24 atoms. DFT can miss strong correlation in the 5f bands of uranium, so the real states at the Fermi level may be quite different."]}, "run_times": {"relaxation_and_ground_state": ["The learned potential PET-OMat, first guess at the structure, which DFT may not use (12 atoms): 5 s on 4 vCPUs (AMD EPYC).", "r²SCAN+rVV10 single point (12 atoms, 3×3×3 k-mesh, spin-polarised): 23 s on 4 vCPUs (Intel Xeon).", "r²SCAN+rVV10 single point, 19 runs: from 6 s (12 atoms, 100 k-points, light settings) to 59 s (24 atoms, 147 k-points, spin-polarised) on 16 vCPUs, summing to 8.0 min.", "r²SCAN+rVV10 relaxation (12 atoms, 108 k-points, spin-polarised, 4 steps): 3.8 min on 16 vCPUs (Intel Xeon).", "r²SCAN+rVV10 single point with band energies (24 atoms, 147 k-points, bands at 121 k-points, spin-polarised): 4.2 min on 16 vCPUs (Intel Xeon).", "r²SCAN+rVV10 single point with density of states (24 atoms, 30 k-points, 240-point k-mesh for the density of states, spin-polarised): 4.5 min on 16 vCPUs (AMD EPYC).", "r²SCAN+rVV10+SOC single point with density of states (24 atoms, 30 k-points, 240-point k-mesh for the density of states): 28 min on 16 vCPUs (AMD EPYC).", "Together these used 13 vCPU-hours."]}}